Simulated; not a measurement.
{"film": "amorphous In–Ga–Zn oxide (In:Ga:Zn = 2:1:3)", "defect": "one added H", "method": "Plane-wave PAW DFT in VASP 6.6.1, with the potentials In_d, Ga_d_GW, Zn, O and H, at 450 eV, in a periodic amorphous cell of about 72 metal atoms, made self-consistent at the one k-point (¼, ¼, ¼). Each run begins with a rough one in PBEsol, which in a charged cell gives a BRMIX warning, as it starts from neutral atoms. Every run is a single point at a structure that r²SCAN relaxed in our DFT code, in a cell that a learned potential had quenched. A defect's structure is a minimum from a search about one site. It needn't be the lowest there, nor its charge the stable one. The cell has one defect for about 100 O, and a uniform background cancels any charge. Its O are matched to the perfect film's by the least movement, which also names any vacant site, and a distance from the defect is from the nearest of that site and its H. r²SCAN and LAK are meta-GGAs, and HSE06 is a screened hybrid. A shift is a core electron's binding energy, as XPS sees it, less its element's mean in the perfect cell. An initial-state shift has no hole, and is that of the depth of r²SCAN's 1s level, for the metals too. A shift with the hole comes from the cost in total energy of taking an electron from one atom's O 1s, In 3d, Ga 2p or Zn 2p shell and out of the cell, while the valence electrons relax, without spin, and the atoms and the other core electrons are held. That cost less the 1s level's depth is set against its mean over eight O, or two atoms of that metal, drawn at random from the perfect cell, and the difference is added to the initial-state shift. A defect's cell is aligned with the perfect one on the levels of the half of the atoms that lie furthest from the defect. The atoms described are any hydroxyl's O, the nearest metal to any H on metal and, where electrons are trapped, the nearby metal or pair of metals whose spheres gain most s electrons in r²SCAN. Beside an H, those must also match the metals that hold the electrons in our DFT code. If that leaves no O or no metal, the most changed one is added, which is that within 4 Å whose 1s level the defect moves most, up or down. In, Ga and Zn count as bonded to O within 2.65, 2.35 and 2.5 Å, and to H within 2.45, 2.2 and 2.25, and H to O within 1.3.", "film's_making": "The film is modelled by 7 cubic, periodic and stoichiometric cells of 162 atoms, with no surface and no hydrogen of their own. A learned potential cooled each from a melt, at 10 K/ps from 1,900 to 700 K, at no pressure. 3 more of this film's cells were dropped for beginning to crystallise. r²SCAN relaxed the cells to zero pressure, though a cube keeps a shear stress of about 1 GPa, and aged them: it put a vacancy (neutral, and +2) or a proton at each O, or a hydride beside each metal atom, relaxed, undid that and relaxed again, and kept any form that was over 0.04 eV lower with no O–O or metal–metal bond. A wider search can still find lower ones. A sputtered or ALD film isn't made so, and its structure may differ.", "known_errors": "An initial-state shift can have the wrong sign beside a defect: in our first 450 or so defects, r²SCAN's hole added 0.4 to 1.0 eV at a hydroxyl, and took 0.3 to 1.0 eV from a metal with trapped electrons, 0.2 ± 0.1 from a hydride's metal and 0.1 ± 0.2 from an O beside a vacancy. Beside a charged defect that was alone, with no free carriers, the shifts would be roughly 0.2 eV higher for each positive charge and lower for each negative one, which can be 100% of them, and that isn't added. The few drawn atoms leave the zero of the shifts with a hole unsure by about 0.04 eV, or 8% of a shift of 0.5 eV. In five defects' cells, a cutoff of 600 eV or four k-points moved r²SCAN's shifts by at most 0.01 eV, or 2% of their mean size. Between gases, such shifts were within about 5% of those of PySCF with all electrons, though each metal had only two or three gases. No larger cell was tried, and no second code has repeated a film.", "lab_check": "Against hydroxyls' measured O 1s shifts in eight crystalline hydroxides and oxyhydroxides, r²SCAN's were 14% (0.16 eV) off on average, mostly too small, which passes our bar of 25%. LAK's and HSE06's were 12% off. In amorphous InGaZnO₄, ZnGa₂O₄ and ZnAl₂O₄, seven separations of O 1s from a metal's line, less the same in that metal's own oxide, were 92% (0.23 eV) off in r²SCAN, which misses that bar, though the sources themselves scatter by 0.1 to 0.3 eV. The shifts of metal–metal bonds in GaSe and InSe had the right sign and were 33% too small, but are too few for a test. No shift at a vacancy or a hydride was checked.", "series": "XPS shifts: added H atoms in amorphous In–Ga–Zn oxide (In:Ga:Zn = 2:1:3)", "cell": {"name": "cell 2, site 161", "atoms_with_no_defect": "In24 Ga12 Zn36 O90", "side_Å": 12.63, "film's_density_g/cm³": 6.06}, "charge": "−1", "hydrogen_is": "a hydroxyl", "atoms_within_4_Å_of_the_defect_or_described_below,_by_their_numbers_in_this_cell,_xyz_in_Å": "H 162: 0.00 0.00 0.00; O 107: -0.97 0.10 -0.03; O 148: 2.07 0.06 0.32; Zn 39: -1.06 2.26 -0.10; Zn 46: 1.32 0.76 2.01; O 161: 0.36 -1.13 -2.24; Zn 53: -1.13 0.18 -2.30; In 22: -1.80 -0.75 1.81; In 18: 1.72 -2.11 0.14; O 72: 0.29 2.35 1.40; O 145: 0.10 -0.60 2.78; O 131: 0.68 2.43 -1.40; In 12: 2.59 1.67 -0.90; O 157: -1.73 -2.68 1.12; O 150: -2.29 1.66 -1.89; In 2: -2.71 -2.34 -0.69; O 93: -3.68 -0.68 0.36; Ga 25: 2.16 -1.00 -3.00; O 117: 2.92 -1.90 -1.62; O 143: -2.86 -1.05 -2.35; O 149: -2.89 2.56 0.64", "about_this_form": ["Its H is bonded as at charge +1, and metals nearby trap the two further electrons. Except in Ga-rich films with no In, such forms nearly always lie over their site's form at +1 in HSE06, even with the Fermi level at the conduction edge.", "The film doesn't go back once this defect is undone, so its changes include a lasting rearrangement."], "atoms": [{"line": "O 1s of atom 107", "is": "a hydroxyl's O", "neighbours_(and_how_many_O_each_metal_has)": "Zn at 2.16 Å (6 O), In at 2.19 Å (5 O), Zn at 2.28 Å (5 O); H at 0.974 Å", "from_the_defect_Å": 0.97, "in_the_perfect_film": "In at 2.13 Å (5 O), Zn at 2.16 Å (6 O), In at 2.18 Å (5 O), Zn at 2.25 Å (5 O)", "moved_from_there_Å": 0.34, "initial-state_shift_in_r²SCAN_eV": 0.2, "of_which_the_change_from_the_perfect_film_eV": 0.56, "shift_with_the_hole_eV": {"r²SCAN": 0.83, "LAK": 0.97, "HSE06": 0.82}}, {"line": "In 3d of atom 18", "is": "a metal with a share of the trapped electrons", "neighbours": "O at 2.14, 2.21 and 2.30 Å; nearest metal Zn at 2.83 Å", "from_the_defect_Å": 2.73, "in_the_perfect_film": "O at 2.09, 2.10, 2.17, 2.18 and 2.18 Å; nearest metal Zn at 3.14 Å", "moved_from_there_Å": 1.15, "s_electrons_gained_in_r²SCAN": 0.22, "initial-state_shift_in_r²SCAN_eV": 0.19, "of_which_the_change_from_the_perfect_film_eV": 0.27, "shift_with_the_hole_eV": {"r²SCAN": -0.38, "LAK": -0.39, "HSE06": -0.43}}], "other_atoms_within_4_Å": {"columns": "the atom (and its neighbours), its distance from the defect in Å, its initial-state shift in r²SCAN, and the change in that from the perfect film, in eV", "rows": ["O 148 (In2Zn) 2.09 -0.25 -0.08", "Zn 39 (6 O) 2.50 -0.84 -0.37", "Zn 46 (5 O) 2.52 -0.52 -0.20", "O 161 (Ga2Zn, was InGa2Zn) 2.54 0.01 -0.27", "Zn 53 (5 O) 2.57 -0.07 0.00", "In 22 (5 O) 2.66 -0.01 0.07", "O 72 (InZn2, was In2Zn2) 2.75 -0.88 -0.42", "O 145 (In2GaZn) 2.85 -0.26 0.00", "O 131 (In3Zn) 2.89 -0.27 -0.14", "In 12 (5 O) 3.21 0.47 0.17", "O 157 (In3, was In3Zn) 3.38 -0.36 -0.26", "O 150 (InZn3) 3.40 -0.57 -0.12", "In 2 (5 O) 3.65 0.23 -0.09", "O 93 (In3Zn) 3.76 0.17 0.01", "Ga 25 (4 O, was 5 O) 3.83 -0.14 -0.05", "O 117 (In2Ga) 3.84 -0.46 0.15", "O 143 (In2Zn2) 3.85 0.07 -0.01", "O 149 (InGaZn) 3.91 -0.59 0.09"]}, "initial-state_shifts_in_r²SCAN_of_the_cell's_89_O_other_than_a_hydroxyl's": {"mean_change_from_the_perfect_film_of_the_11_within_4_Å_eV": -0.1, "greatest_eV": {"here": 0.76, "at_the_same_sites_in_the_perfect_film": 0.79}, "number_over_+0.8_eV": {"here": 0, "at_the_same_sites_in_the_perfect_film": 0}}, "rough_addition_to_the_shifts_beside_the_defect_if_it_were_alone,_with_no_background_or_free_carriers,_as_a_point_charge_in_the_film's_calculated_static_permittivity_eV": -0.19, "mean_seconds_for_one_hole_on_16_vCPUs,_with_the_last_two_starting_from_r²SCAN's_orbitals": {"the start in PBEsol": 206, "r²SCAN": 343, "LAK": 482, "HSE06": 2344}, "run_times": ["r²SCAN ground state, with core levels and field gradients, in VASP, 2 runs (162 to 163 atoms): 779 to 1,687 s each on 16 vCPUs (AMD EPYC, Intel Xeon).", "single points with a core hole in r²SCAN, then LAK, then HSE06, in VASP, 2 runs (163 atoms): 3,316 to 3,439 s each on 16 vCPUs (AMD EPYC).", "LAK ground state, with core levels and field gradients, in VASP (163 atoms): 1,047 s on 16 vCPUs (Intel Xeon).", "HSE06 ground state, with core levels and field gradients, in VASP (163 atoms): 3,156 s on 16 vCPUs (AMD EPYC)."]}